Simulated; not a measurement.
{"film": "amorphous In–Ge oxide (In:Ge = 5:1)", "defect": "an oxygen vacancy", "series": "Oxygen vacancies in amorphous In–Ge oxide (In:Ge = 5:1), from site to site", "method": "Plane-wave PAW DFT in our DFT code, at the one k-point (¼, ¼, ¼) and at the film's own fixed lattice. r²SCAN found the structures, with the middle of a smooth cutoff at 330 eV in the searches and then at 540 eV. HSE06, DD-PBE0 and HISS are single points at those structures, at 510 eV. DD-PBE0 has 1/ε∞ = 0.26 of exact exchange, by the film's calculated ε∞, and HISS is a double range-separated hybrid. An even number of electrons was relaxed without spin, and then tested for a lower magnetic state in r²SCAN, but in the hybrids only at saddles with a narrow gap. \"HSE06, relaxed\" is no single point, but has each structure converged again in HSE06. At each charge DFT relaxed starting structures about the site, and for a full shell that stayed there a learned potential proposed more. The lowest form at the site was taken, which needn't be the lowest in the cell. Where hops were searched, it then settled, step by step, into any lower minimum that it reaches with its electrons kept, either over less than 0.2 eV or, if that minimum is no hop away, by a way no higher than its lowest hop. Values are for the settled form unless they say otherwise. A vacancy lies at that O site of the perfect film which is left over when all O are matched to those by the least movement, so it can move while trapped electrons stay on some of the same metals. An ionised one often settles at another site, and its main level then includes that move. Annealing, which wasn't done, would let an ionised one find lower sites and the glass close up further about it, and so raise its levels. Where no other start held two electrons, some moved metals or an O by 1 to 3 Å to make room for them, and how fast such a form arises is unknown. A formation energy has the Fermi level at the conduction edge, counts O from ½O₂ and H from ½H₂ at rest, and has Kumagai and Oba's correction for a charge's images. A level (q/q′) is the Fermi level at which those charges tie. Levels are counted from the same method's conduction edge in the perfect cell, with its atoms at rest, so a negative one is in the gap and a positive one in the band. That edge is at Γ, from a 2×2×2 mesh. Electrons that spread over more than a quarter of the atoms are the band's, and give no value. Atoms' shares and charges, lengths and harmonic wavenumbers are r²SCAN's. A free energy adds the ideal gas and three modes for each atom that comes or goes, and no other change in the film's vibrations or edges. To see whether the glass itself had relaxed, each full shell's form was undone, with any missing O put back in the best of up to 25 holes. A form one hop away wasn't, and may include such a gain. It's the end of one of the lowest few hops, and others may end lower. A metal counts as bonded to O and to H within 2.65 and 2.45 Å for In and 2.35 and 2.1 Å for Ge. A bond to O is broken or made if it passes that by 0.15 Å on both sides. Coordinates are in Å from the O, the vacant site, the H or the middle of two H.", "film's_making": "The film is modelled by 6 cubic and periodic cells of 155 atoms, with no surface and no hydrogen of their own. They're fully oxidised (In at +3, Ge at +4), so no cation dopes them, and they have no carriers. A learned potential cooled each from a melt, at 30 K/ps from 1,900 to 700 K, at no pressure. Its cations began mixed at random, and cells so small can't show whether they would separate. 1 more of this film's cells was dropped for beginning to crystallise. r²SCAN relaxed the cells to zero pressure, though a cube keeps a shear stress, mostly of 1 to 2 GPa, and aged them: it put a vacancy (neutral, and +2) or a proton at each O, or a hydride beside each metal atom, relaxed, undid that and relaxed again, and kept forms that were over 0.04 eV lower with no O–O or metal–metal bond. A wider search can still find lower ones. A sputtered or ALD film isn't made so, and its structure may differ.", "known_errors": "A random sample of defects was repeated, across some tens of amorphous oxides of In or Sn with various other cations. At the same structures, 34 r²SCAN levels differed in VASP by 0.03 eV, and 70 formation energies by 0.05 (root mean squares; 2 and 4% of the gap). From each method's conduction edge, 136 levels lay on average 0.53 eV higher in r²SCAN than in the RPA with G₀W₀'s edge, and 0.38 higher in HSE06 (20 and 14% of G₀W₀'s gap). DD-PBE0's and HISS's differed from the RPA's by 2 and 4% of it (root mean squares), though their gaps are 19 and 23% wider. None of those was a one-electron level, or that of a hydroxyl's own search. The following tests are of the same methods in amorphous In–Ga–Zn oxides, and not in this film. At 34 sites r²SCAN's search was repeated with twice the effort and another seed. Of their 60 forms, 49 kept their energy within 0.05 eV. Seven came out lower, by up to 0.4 eV (about 30% of r²SCAN's gap), and four higher, by up to 0.75. Forms in five compositions were relaxed again in cells eight times as large, in r²SCAN at the lower cutoff and with no new search. Some bare vacancies then gave their electrons to the band, and fell by 0.4 to 1.5 eV (30% of r²SCAN's gap or more), so the small cell can hold forms that a film wouldn't. They were all three neutral ones whose filled level lay within 0.3 eV of the conduction edge, three of 13 from there to 0.7, and seven of nine at +1 within 0.6, but none of 13 deeper forms. With electrons kept at the defect, 39 levels moved by 0.05 eV (root mean square; 4% of that gap), and 81 formation energies by 0.06, but 20 others, in which more than five atoms move over 0.5 Å, by 0.18 (15%). Where the ionised vacancy barely stays at its site, how far it settles depends on the search. ", "lab_check": "Nothing that this method gives for defects in this film has been checked against measurements. Against six measured amorphous oxides with Sn or Mg, HSE06's gaps were on average 31% too narrow, and HISS's and DD-PBE0's 12 and 15% off (root mean squares). What follows is of the same method in oxides of In, Ga and Zn alone. We found no measured thermodynamic level or formation energy of this defect in an amorphous film, so those and their trends with composition are unchecked. In crystalline ZnO, each method makes the vacancy deep, with no stable +1 charge, as is observed. Its filled level's depth there was 32% (1.0 eV) less than its absorption peak's energy in HSE06, which misses our bar of 0.8 eV, and 9 to 11% less in DD-PBE0 and HISS. With no bar set, 53 neutral vacancies' filled levels in amorphous InGaZnO₄ were compared with the mean optical depths of states in two sorts of transistor, which were put down to vacancies only by comparison with DFT. On average HSE06's were 17 and 31% too shallow, DD-PBE0's 36 and 13% too deep, and HISS's within 15%. HSE06's gap of amorphous InGaZnO₄ is 21% under measured ones, and DD-PBE0's and HISS's are 8 to 9% over.", "cell": {"atoms": "In50 Ge10 O95", "side_Å": 12.62, "film's_density_g/cm³": 6.45}, "site": "cell 1, site 84 (In4), an O that was chosen at random, apart from its cell's others", "that_O_in_the_perfect_film": {"its_metals_(and_how_many_O_each_has)": "In at 2.16 Å (5 O), In at 2.16 Å (5 O), In at 2.20 Å (5 O), In at 2.30 Å (6 O)", "Bader_charge_e": -1.3, "electron's_potential_energy_over_the_mean_at_O_eV": -0.15, "atoms_within_3.5_Å_xyz": "O 0.00 0.00 0.00; In 1.98 0.38 -0.78; In -1.33 -0.20 -1.70; In -0.71 -0.62 1.99; In -0.79 2.15 0.26; O 0.95 2.46 -0.86; O -1.48 -2.18 -0.93; O 2.44 0.92 1.15; In 0.47 -2.83 -0.49; O -2.51 1.28 -0.79; O -1.81 1.35 1.90; O 2.37 -1.79 -0.29; O -0.30 -2.77 1.50; O -0.42 1.10 -3.15; O -2.70 -1.27 1.70"}, "cell's_gap_eV": {"r²SCAN": 1.35, "HSE06": 2.33, "DD-PBE0": 3.12, "HISS": 3.3, "HSE06, relaxed": 2.38}, "calculated_static_permittivity_in_the_correction": 15.0, "charges": [{"charge": "+2", "starting_structures": "28, of which 3 went to another place or bonding", "has_settled_at_another_O_site": {"its_metals_(and_how_many_O_each_has)": "In at 2.18 Å (5 O), In at 2.18 Å (6 O), In at 2.30 Å (6 O), In at 2.31 Å (6 O)", "Bader_charge_e": -1.28, "electron's_potential_energy_over_the_mean_at_O_eV": 0.08}, "from_the_chosen_site_Å": 5.0, "film's_change": {"furthest_move": "O by 2.82 Å", "move_over_0.5_Å": "11 O and 3 In", "bonds_broken": "12 In–O", "bonds_made": "15 In–O"}, "atoms_within_3.5_Å_xyz": "O 0.37 -1.37 0.89; O -0.27 1.64 0.47; In -1.19 -1.70 -0.43; In -0.33 1.20 -1.77; In 2.30 -0.99 0.02; O 1.62 0.43 -1.88; O -0.61 -1.08 -2.35; In -2.05 1.20 1.39; In 1.26 1.81 1.86; O -2.39 0.99 -1.36; O -2.73 -0.90 0.76; O 1.45 -2.41 -1.36; O 2.90 1.15 0.35; In 0.12 -1.68 2.92; O -1.28 0.33 3.14", "formation_energy_eV": {"r²SCAN": 1.85, "HSE06": 1.94, "DD-PBE0": 2.65, "HISS": 3.07, "HSE06, relaxed": 2.0}, "of_which_the_images'_correction_in_r²SCAN_eV": 0.32, "formation_energy_at_the_chosen_site,_before_it_settles_eV": {"r²SCAN": 2.76, "HSE06": 2.93, "DD-PBE0": 3.65, "HISS": 4.18, "HSE06, relaxed": 2.98}}, {"charge": "+1", "starting_structures": "3, of which 3 gave electrons to the conduction band", "no_form": "r²SCAN found none here, and the hybrids weren't tried."}, {"charge": "0", "starting_structures": "38, of which 7 gave electrons to the conduction band", "trapped_electrons": {"of_the_highest_filled_level": "In with 4 O has 18% (and gains 0.57 e), In with 4 O has 14% (and gains 0.44 e)", "closest_of_those_metals": "In–In at 2.91 Å, against 3.48 in the perfect film"}, "film's_change": {"furthest_move": "In by 0.65 Å", "move_over_0.5_Å": "1 In", "bonds_made": "2 In–O"}, "atoms_within_3.5_Å_xyz": "In 1.61 0.17 -0.84; In -1.14 -0.20 -1.71; In -0.76 2.19 0.37; O -2.34 1.20 -0.72; O 0.89 2.45 -0.85; O -1.49 -2.17 -0.85; O 2.43 0.89 0.98; In -0.92 -0.81 2.58; O -1.72 1.24 1.95; O 2.30 -1.87 -0.27; In 0.43 -2.92 -0.48; O -0.33 -2.76 1.52", "trapped_electrons'_Kohn–Sham_level_eV": {"r²SCAN": -0.33, "HSE06": -0.8, "DD-PBE0": -1.5, "HISS": -1.27, "HSE06, relaxed": -0.87}, "formation_energy_eV": {"r²SCAN": 3.48, "HSE06": 3.21, "DD-PBE0": 3.25, "HISS": 3.67, "HSE06, relaxed": 3.21}}], "level_(+2/0)_from_the_conduction_edge_eV": {"r²SCAN": 0.81, "HSE06": 0.63, "DD-PBE0": 0.3, "HISS": 0.3, "HSE06, relaxed": 0.61}, "stable_charge_at_the_conduction_edge,_before_any_hop": {"r²SCAN": "+2", "HSE06": "+2", "DD-PBE0": "+2", "HISS": "+2", "HSE06, relaxed": "+2"}, "those_methods_agree_on_it": true, "levels_with_every_charge_at_the_chosen_site_eV": {"(+2/0)": {"r²SCAN": 0.36, "HSE06": 0.14, "DD-PBE0": -0.2, "HISS": -0.26, "HSE06, relaxed": 0.11}}, "notes": ["At charge +2, the film doesn't go back once the defect is undone, but in r²SCAN stays 0.51 eV over where it began.", "At charge 0, r²SCAN's search found a way under 0.2 eV high on which it gives electrons to the conduction band."], "note_on_the_runs": "A run of rough relaxations has up to four, with the time of all and the steps of the longest.", "run_times": ["rough r²SCAN relaxations of a search, in our DFT code, 30 runs (154 to 155 atoms): 101 to 1,968 s each on 4 vCPUs (AMD EPYC, Intel Xeon).", "relaxations with a learned potential, and not DFT, 2 runs (154 atoms): 6 s each on one shared H100.", "r²SCAN relaxation and single point, in our DFT code, 5 runs (154 to 155 atoms): 131 to 208 s each on 8 vCPUs (AMD EPYC).", "single points in HSE06, DD-PBE0, HISS, with the search for lower states, in our DFT code, 4 runs (154 to 155 atoms): 37 to 41 s each on one H100.", "HSE06 relaxation and single point, in our DFT code, 4 runs (154 to 155 atoms): 21 to 26 s each on one H100.", "the molecule O₂ in each method, in our DFT code (2 atoms): 46 s on one H200.", "r²SCAN force constants by finite differences, in our DFT code (155 atoms): 436 s on 8 vCPUs (Intel Xeon).", "single points in r²SCAN, HSE06, DD-PBE0, HISS, with the search for lower states, in our DFT code (155 atoms): 102 s on one H100.", "single points in HSE06, with the search for lower states, in our DFT code (155 atoms): 1,485 s on 32 vCPUs (Intel Xeon)."]}